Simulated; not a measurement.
{"formula": "Bi2Nb3S6", "space_group": "P6_3/mcm", "property": "Bader charges", "method": {"name": "r²SCAN, with Bader's analysis of the density", "program": "our DFT code", "known_error": "In our tests on over 100 crystals, our DFT code's and VASP's mean charges of an element differed by 0.01 e in the median, and by about 0.3 e at most, in perchlorates, where our DFT code's match a calculation with all the electrons."}, "notes": ["A Bader charge is not an oxidation state: in a salt it's usually smaller, and in an alloy it also counts how the atoms share the space.", "Our own script averages the atoms' charges, and gives any maximum of the density on a bond between two like atoms of a non-metal or metalloid to those atoms.", "Electrons between the atoms, as in an electride, count as an atom's unless the density has a maximum there.", "The values leave out spin–orbit coupling."], "values": {"mean_charges_e": {"Bi": 0.53, "Nb": 1.6, "S": -0.98}, "mean_basin_volumes_Å3": {"Bi": 36.5, "Nb": 12.9, "S": 23.2}}, "structure": {"cell": {"a": 5.777, "c": 17.4}, "sites": [["Bi", "4d", "1/3", "2/3", 0], ["Nb", "6g", 0.3262, 0, 0.25], ["S", "4e", 0, 0, 0.1585], ["S", "8h", "1/3", "2/3", 0.1619]], "relaxed_in": "r²SCAN", "starting_structure": "a calculated one from the Materials Project"}, "ground_state": {"method": "r²SCAN", "program": "our DFT code", "energy_above_hull_meV_per_atom": 0, "magnetic_order": "none"}, "run_times": {"this_property": ["Our DFT code, r²SCAN single point with Bader charges (22 atoms, 243 k-points): 17 s on 16 vCPUs (AMD EPYC)."]}}